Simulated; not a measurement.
{"formula": "Cu2CoSnS4", "space_group": "I-42m", "property": "the optical frequencies, with the atoms that move in each", "method": {"name": "lattice dynamics at Γ, starting from the crystal as relaxed in optB88-vdW", "program": "VASP 6.6.1", "run_in": "optB88-vdW", "as_run": ["VASP calculated the vibrations at Γ from displacements in optB88-vdW, for the relaxed crystal, in its magnetic order and averaged over that order's domains."], "in_general": "The harmonic frequencies at the zone centre of the primitive cell are calculated in the ground state's own method and magnetic order, for a metal or an insulator. They leave out the longitudinal shift, anharmonicity and the rest of the zone, so they can't show that a crystal is stable. Against 15 or more crystals' measurements, r²SCAN's and HSE06's highest frequency was typically 2 or 3% off, more if soft. Our DFT code gives the force constants, or VASP the forces on displaced atoms, from which our own scripts take them. The scripts impose the crystal's symmetry and the acoustic sum rule, and find the modes.", "caveats": ["The ground state's runs didn't search the filling of the open d or f shell, so a state of lower energy, perhaps with a gap, may have been missed."]}, "notes": ["VASP calculated the vibrations at Γ from displacements in optB88-vdW, for the relaxed crystal, in its magnetic order and averaged over that order's domains."], "structure": {"cell": {"a": 5.418, "c": 10.722}, "sites": [["Cu", "4d", 0, 0.5, 0.25], ["Co", "2a", 0, 0, 0], ["Sn", "2b", 0, 0, 0.5], ["S", "8i", 0.2304, 0.2304, 0.1311]], "relaxed_in": "optB88-vdW", "starting_structure": "a measured one from the Crystallography Open Database"}, "values": {"lowest_optical_vibration_at_Γ_in_cm⁻¹": 77, "highest_vibration_at_Γ_without_the_longitudinal_shift_in_cm⁻¹": 316}, "notes_on_the_results": {"notes": ["Optical vibrations at Γ in cm⁻¹, each with the element that has the largest share of its kinetic energy: 77 (×2, 47% Cu), 82 (90% Cu), 102 (×2, 55% Cu), 103 (50% Sn), 157 (66% Cu), 163 (×2, 43% Cu), 246 (100% S), 250 (×2, 73% S), 269 (100% S), 294 (90% S), 296 (×2, 83% S), 298 (64% S), 300 (100% S), 307 (×2, 75% S), 316 (79% S). In a polar crystal these are the transverse frequencies.", "Each element's frequency in cm⁻¹, if one of its atoms moved in every primitive cell, all in step, with the other atoms held, as a root mean square over sites and directions: Cu 133, Co 194, Sn 149 and S 263. The root mean square of all the frequencies at Γ, with the three acoustic ones as zero, is 216 cm⁻¹."]}, "run_times": {"this_calculation": ["VASP, optB88-vdW forces in one displaced cell for Γ phonons, 26 runs (16 atoms, 288 k-points, spin-polarised): 33 to 70 min each on 16 vCPUs, summing to 19 h."]}}